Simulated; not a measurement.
{"formula": "C4H10N14O3", "space_group": "P-1", "property": "refractive index and optical absorption", "method": {"name": "r²SCAN+rVV10 by independent particles, moved to HSE06's gap, without excitons, local fields, phonons or spin–orbit coupling", "program": "dft", "known_error": "In our tests on three crystals of molecules or rare-gas atoms the refractive index was 6 to 9% too high, partly because their relaxed cells are denser than the measured ones."}, "notes": ["Local fields, which are strong in a molecule or a molecular ion, would lower the index most along its bonds, and can halve the birefringence, though they hardly changed a carbonate's.", "The onsets rest on HSE06's gap, which is too narrow in such crystals, and leave out excitons, which lower a real edge and so take back much of that error, or reverse it. In our two tests, that gap lay 0.3 and 0.4 eV above the measured edge of absorption.", "Coordinates of k are in the reciprocal axes of the conventional cell.", "The remaining notes are on the crystal's structure and ground state.", "In a crystal of molecules, the gap in r²SCAN+rVV10 was typically 35 to 45% narrower than by G₀W₀ in our tests."], "structure": {"cell": {"a": 3.626, "b": 10.913, "c": 14.236, "alpha": 96.76, "beta": 94.29, "gamma": 98.22}, "sites": [["C", "2i", 0.0467, 0.0497, 0.2803], ["C", "2i", 0.2079, 0.0899, 0.1982], ["C", "2i", 0.3334, 0.2159, 0.1814], ["C", "2i", 0.3363, 0.334, 0.2391], ["H", "2i", 0.013, 0.6791, 0.9938], ["H", "2i", 0.0799, 0.5846, 0.452], ["H", "2i", 0.1401, 0.4262, 0.8758], ["H", "2i", 0.1112, 0.2834, 0.8115], ["H", "2i", 0.1301, 0.6718, 0.5564], ["H", "2i", 0.1082, 0.8102, 0.0705], ["H", "2i", 0.2963, 0.7636, 0.3832], ["H", "2i", 0.3659, 0.8407, 0.4926], ["H", "2i", 0.4534, 0.3248, 0.9035], ["H", "2i", 0.3778, 0.2767, 0.5366], ["O", "2i", 0.1299, 0.4493, 0.1171], ["O", "2i", 0.1454, 0.8359, 0.2713], ["O", "2i", 0.4037, 0.0889, 0.0604], ["N", "2i", 0.0237, 0.9344, 0.3083], ["N", "2i", 0.0603, 0.6711, 0.4854], ["N", "2i", 0.1053, 0.8775, 0.6567], ["N", "2i", 0.1006, 0.7157, 0.0628], ["N", "2i", 0.1776, 0.3339, 0.8787], ["N", "2i", 0.1399, 0.0621, 0.6106], ["N", "2i", 0.2175, 0.9486, 0.5917], ["N", "2i", 0.2549, 0.0139, 0.1232], ["N", "2i", 0.2406, 0.4363, 0.203], ["N", "2i", 0.2694, 0.5291, 0.2751], ["N", "2i", 0.3593, 0.7537, 0.4537], ["N", "2i", 0.382, 0.4832, 0.3519], ["N", "2i", 0.4257, 0.3643, 0.3324], ["N", "2i", 0.4509, 0.2117, 0.0966]], "relaxed_in": "r²SCAN+rVV10", "starting_structure": "a measured one from the Crystallography Open Database"}, "values": {"refractive_index_at_long_wavelengths": 1.79, "electronic_permittivity": 3.2, "refractive_index_at_589_nm": 1.83, "refractive_index_at_589_nm_by_polarisation": {"at 21° from a": 1.59, "at 28° from b": 1.92, "at 36° from c": 1.98}, "birefringence_at_long_wavelengths": 0.349, "birefringence_at_589_nm": 0.389, "abbe_number": 22, "onset_of_direct_absorption_at_1_per_μm_eV": 3.56, "onset_above_band_gap_eV": 0.09, "onset_of_direct_absorption_at_10_per_μm_eV": 4.55, "direct_absorption_at_589_nm_per_μm": 0, "efficiency_of_an_ideal_solar_cell_0.5_μm_thick_by_direct_absorption_percent": 0.9}, "ground_state": {"method": "r²SCAN+rVV10", "program": "dft", "energy_above_hull_meV_per_atom": 462, "magnetic_order": "none"}, "notes_on_the_results": {"notes": ["Every transition is moved up by 0.94 eV, which makes the least direct gap 3.56 eV, as in HSE06. The band gap in HSE06 is 3.47 eV, and without phonons nothing is absorbed between the two.", "The transition across r²SCAN+rVV10's least direct gap, at the zone-boundary point k = (0, 0, 0.5), is weak: its Kane energy 2|p|²/m is 0.08 eV, as a mean over polarisations. That is summed over the 2 transitions within about 0.03 eV of the lowest. The first transition at that point whose mean Kane energy is 1 eV or more lies 1.56 eV higher.", "Some polarisation reaches 1 per μm at 3.56 eV, and at 4.49 eV all of them do, a spread of 0.93 eV. The first polarisation lies at 37° from a and the last at 33° from a, 63° apart.", "Up to 11 eV, the mean ε₂, smoothed by 0.1 eV, has 7 peaks, of which the lowest in energy and the most prominent are 0.54 at 4.1 eV, 2.6 at 5.2 eV, 2.9 at 5.6 eV and 2.9 at 6.5 eV.", "The remaining notes are on the crystal's structure and ground state.", "Its volume ends 5% smaller than in the measured structure from which it began. The calculation leaves out thermal and zero-point expansion."]}, "run_times": {"this_property": ["HSE06 single point with band energies (62 atoms, 20 k-points, bands at 6 k-points): 38 s on 32 vCPUs (AMD EPYC).", "r²SCAN+rVV10 single point with independent-particle optics (62 atoms, 32 k-points, 254 bands, k·p interpolation between the k-points): 79 s on 16 vCPUs (Intel Xeon).", "r²SCAN+rVV10 single point with independent-particle optics (62 atoms, 32 k-points, 1 k-point for the optics, 84 empty bands): 38 s on 16 vCPUs (Intel Xeon).", "Together these used 51 vCPU-minutes."]}}